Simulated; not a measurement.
{"formula": "Ra2GdAmO6", "space_group": "Fm-3m", "property": "magnetic ground state among collinear orders", "method": {"name": "r²SCAN", "program": "dft", "known_error": "On compounds of Ce, Yb and the actinides in our tests, it told rightly whether a magnet has a net moment or is an antiferromagnet in 29 of 41, and gave moments to 30 of 43 that have no magnetic order."}, "notes": ["The moments are spins alone, and a site's is that within a sphere whose radius is about 0.4 of its atom's shortest bond.", "The values with spin–orbit coupling rest on a further run, with no atom moved and the spins started along c. All the others leave it out.", "Nearly all the compounds of Am and Ra from which the hull is built are copies of like elements' compounds, so a missing competing phase is likelier than usual.", "A partly filled 5f shell has several states in r²SCAN, and a calculation can end in one that is up to 0.1 eV per atom above the lowest, with another gap and another ranking of the magnetic orders. In our tests against measurement, r²SCAN bound trivalent americium too weakly, by about 0.8 eV for each Am atom, and tetravalent by 0.4. So it can make americium divalent where it really isn't.", "The moments on americium are the spins alone, without the orbital moment, which opposes the spin and is usually as large or larger. The real moments on americium, and their order, may be quite different, or they may vanish.", "r²SCAN puts the filled 5f levels of americium too high and the empty ones too low, so the real gap may be much wider than r²SCAN's, as it was by 1.5 to 2 eV in our tests of three dioxides.", "With spin–orbit coupling a gap in r²SCAN is usually too narrow, so it needn't be nearer the real one than the gap without."], "caution": "Some of these results are doubtful; see the notes after them.", "values": {"magnetic_order": "antiferromagnetic", "kind_of_order_is_decided_in_this_method": true, "net_moment_μB_per_formula_unit": 0.0, "site_moments_μB": {"Gd": [6.83, -6.83], "Am": [3.99, -3.99], "O": [0.08, -0.08]}, "with_spin_orbit": {"sizes_of_spin_moments_μB": {"Gd": 6.8, "Am": 3.78}}, "without_it_on_the_same_k_points": {"sizes_of_spin_moments_μB": {"Gd": 6.83, "Am": 3.99}}, "list_of_orders": [{"order": "the ground state's order (spins opposed in half of the Am–Am pairs at 6.22 Å and half of the Am–Gd pairs at 4.40 Å)", "energy_meV_per_magnetic_atom": -2.9}, {"order": "spins opposed in 1/3 of the Am–Am pairs at 6.22 Å and 1/6 of the Am–Gd pairs at 4.40 Å", "energy_meV_per_magnetic_atom": -1.1}, {"order": "parallel spins", "energy_meV_per_magnetic_atom": 0}, {"order": "Am opposed to Gd (spins opposed in none of the Am–Am pairs at 6.22 Å and all of the Am–Gd pairs at 4.40 Å)", "energy_meV_per_magnetic_atom": 7.0}]}, "structure": {"cell": {"a": 8.803}, "sites": [["Ra", "8c", 0.25, 0.25, 0.25], ["Gd", "4a", 0, 0, 0], ["Am", "4b", 0.5, 0.5, 0.5], ["O", "24e", 0.2579, 0, 0]], "relaxed_in": "r²SCAN", "starting_structure": "a guess, made by putting other elements into another crystal's structure, with its cell estimated from like compounds, by learned potentials and a fit to DFT's volumes"}, "ground_state": {"method": "r²SCAN", "program": "dft", "energy_above_hull_meV_per_atom": 0}, "notes_on_the_results": {"notes": ["By their coarse meshes of k-points, the list's energies can be several meV off.", "Am spins are opposed in half of the Am–Am pairs at 6.22 Å and in all at 8.80 Å. Gd spins are opposed in half of the Gd–Gd pairs at 6.22 Å and in all at 8.80 Å. The spins form (111) layers 2.5 Å apart, two up and two down.", "This is the lowest state found from six collinear starts. The list's distances and energies, per Gd or Am atom, are from rougher runs with fewer k-points, on the structure relaxed from parallel spins. With the full k-points, and relaxed only where that promised a gain, this state lies 2.9 meV per Gd or Am atom below parallel spins. Relaxing this order promised next to no gain, so its structure is the one to which the parallel start relaxed. The list leaves out further states, from +2.1 up."]}}